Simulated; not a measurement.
{"formula": "BeSiAsP", "space_group": "Cc", "property": "point defect", "of": {"defect": "C on As's site"}, "method": {"name": "r²SCAN supercell at one k-point, searched from several starting structures in PBEsol, corrected for its size, and set against HSE06's band edges", "program": "VASP 6.6.1, with our DFT code for the band edges and the permittivity, and pydefect 0.10.1 for the correction", "known_error": "Twenty-four acceptors' levels were 0.26 eV from measured ones on average, and mostly too deep; formation energies were 0.5 eV off for Schottky and Frenkel pairs, nearly all in halides, and a like calculation of neutral oxygen vacancies was 0.8 eV off."}, "notes": ["Charges from +1 to −1 were calculated, in a supercell of 48 atoms whose images lie 9.8 Å apart. There, at one mean-value k-point, away from Γ, VASP relaxed six defect structures with PBEsol, and then, with r²SCAN, the best at each charge that the defect held. A relaxation stops, often at its first step in the second functional, once it is predicted to gain under 4 meV more in the first or 8 meV in the second, and that gain is counted. One that runs out of steps may have up to 50 meV left. The size correction (after Kumagai and Oba) uses a static permittivity of 10.1 to 10.5 by axis.", "Only the nearest neighbours are listed, so longer bonds may be left out.", "The remaining notes are on the crystal's structure and ground state.", "The gap in r²SCAN is typically 20 to 30% too narrow, by our tests."], "structure": {"cell": {"a": 7.39, "b": 7.39, "c": 6.372, "beta": 125.22}, "sites": [["Be", "4a", 0, 0.133, 0], ["Si", "4a", 0.0134, 0.3807, 0.4999], ["As", "4a", 0.1241, 0.1164, 0.7501], ["P", "4a", 0.1392, 0.3685, 0.2499]], "relaxed_in": "r²SCAN", "starting_structure": "a calculated one from the Open Quantum Materials Database"}, "values": {"host_band_gap_eV": 1.71, "stable_charges": [0, -1], "transition_levels": [{"charges": "0/-1", "above_valence_band_eV": 0.05, "below_conduction_band_eV": 1.66, "kind": "shallow acceptor"}], "formation_energy_with_fermi_level_at_valence_band_top_eV": {"0": 2.52, "-1": 2.57}, "formation_energy_with_fermi_level_in_mid_gap_eV": 1.71, "growth_for_these_energies": {"favours_the_defect": "most", "chemical_potentials_from_elements_at_0_K_eV": {"C": -0.13, "As": -0.17}, "in_equilibrium_with": ["solid BeSiP₂ from the Materials Project", "solid BeAs₂ (structure by analogy)", "solid Be₂C from the Materials Project", "solid SiC from the Materials Project"]}}, "ground_state": {"method": "r²SCAN", "program": "our DFT code", "energy_above_hull_meV_per_atom": 4, "magnetic_order": "none"}, "notes_on_the_results": {"notes": ["Aligned by the mean electrostatic potential, HSE06's valence-band top lies 0.28 eV below r²SCAN's, and its conduction-band bottom 0.08 eV above r²SCAN's, whose gap is 1.35 eV with the supercell's settings. Unless it is said below, a deep level stays put while those edges move, so its depth changes by that edge's shift.", "The level (0/−1) is shallow: no deeper state of its hole was found by a search that began in PBEsol, and a hydrogen-like model with a calculated band mass of 0.36 free-electron masses binds it by roughly 0.047 eV.", "At a charge of −1, it has 2 Si at 1.89 Å and 2 Be at 1.89 Å, where As had 2 Be at 2.25 Å and 2 Si at 2.35 Å.", "These energies put the crystal 4 meV per atom above its competing phases of other formulas, which is within the functional's error, so it is taken as level with them, which narrows the chemical potentials' range or fixes them."]}, "run_times": {"this_property": ["Our DFT code, r²SCAN single point (8 atoms, 75 k-points): 9 s on 4 vCPUs (AMD EPYC).", "Our DFT code, HSE06 single point with band energies, 2 runs (8 atoms, 5×5×5 k-mesh): 47 s (bands at 1 k-point) and 58 s (bands at 2 k-points) on 16 vCPUs (AMD EPYC).", "Our DFT code, r²SCAN single point with band energies (8 atoms, 128 k-points, bands at 4 k-points): 12 s on 4 vCPUs (AMD EPYC).", "Our DFT code, r²SCAN DFPT Γ-point phonons, permittivity and Born charges with their ground state (8 atoms, 147 k-points, 686-point k-mesh for the density and further k-points of its own for the field's response): 75 s on 16 vCPUs (AMD EPYC).", "pydefect, finite-size charge corrections, 5 runs: 2 s each on 4 vCPUs, summing to 10 s.", "Its runs, timed or not, include those on the perfect crystal, and any on an element, but not those behind its hull of competing phases."]}}